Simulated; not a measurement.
{"formula": "FeN2Se2", "space_group": "C2/m", "property": "plasma frequency and Fermi velocity", "method": {"name": "r²SCAN+rVV10", "program": "The DFT code and BoltzTraP2 26.3.1", "known_error": "In our tests on 28 metals, its plasma frequencies missed the measured ones by 13% in the median and were mostly too high, most of all in the magnets Fe and FeSn, at 1.7 and 2.6 times the measured."}, "notes": ["BoltzTraP2 interpolated the bands from 12726 irreducible k-points. The sums over the Fermi surface are at 300 K, without spin–orbit coupling. The plasma frequency is Drude's, unscreened. All electrons are taken to have one mean free path λ, which isn't calculated. Correlations that make electrons heavier are left out.", "These are the figures of the magnetic order that is given, and can change much with that order.", "The remaining notes are on the crystal's structure and ground state.", "r²SCAN+rVV10 can give a metal moments that are too large, or that the real one lacks, and can choose the wrong order."], "caution": "Some of these results are doubtful; see the notes after them.", "structure": {"cell": {"a": 6.001, "b": 3.35, "c": 9.908, "beta": 95.04}, "sites": [["Fe", "2a", 0, 0, 0], ["N", "4i", -0.038, 0, 0.5482], ["Se", "4i", 0.3094, 0, 0.8588]], "relaxed_in": "r²SCAN+rVV10", "starting_structure": "a calculated one from the Alexandria database"}, "values": {"plasma_frequency_eV": 1.86, "rms_fermi_velocity_1e5_m_per_s": 4.16, "resistivity_times_mean_free_path_1e-16_ohm_m2": 62.3, "lowest_plasma_frequency_eV": 0.03, "highest_plasma_frequency_eV": 2.52, "resistivity_times_mean_free_path_along_best_axis_1e-16_ohm_m2": 34.9, "resistivity_times_mean_free_path_along_worst_axis_1e-16_ohm_m2": null, "spin_polarisation_of_current_percent": -6}, "ground_state": {"method": "r²SCAN+rVV10", "program": "dft", "energy_above_hull_meV_per_atom": 75, "magnetic_order": "ferromagnetic", "kind_of_order_is_decided_in_this_method": false}, "notes_on_the_results": {"notes": ["The plasma frequency is 2.52 eV along a, 2.02 along b and 0.03 normal to the ab plane, with a root mean square of 1.86.", "The resistivity times λ is 34.9 × 10⁻¹⁶ Ω m² along a, 51.3 along b and 69000 normal to the ab plane, with a harmonic mean of 62.3. A product of over 999 isn't given as a value, since it is only rough, and the k-mesh's noise can make it far too low.", "The mean plasma frequency is 1.27 eV for the majority spin and 1.36 eV for the minority spin, which add in squares. In these sums the two spins have 0.05 and 0.10 states per eV and atom, with root-mean-square velocities of 5.03 and 3.69 × 10⁵ m/s. With one relaxation time, the current's spin polarisation is 6%, in favour of the minority spin.", "A plasma frequency under 0.2 eV may be mostly the k-mesh's noise.", "The remaining notes are on the crystal's structure and ground state.", "The magnetic order is undecided, since the lowest states are too close to rank with confidence."]}, "run_times": {"this_property": ["r²SCAN+rVV10 single point with band energies, 22 runs (5 atoms, 1,024 k-points, spin-polarised): from 17 s (bands at 320 k-points) to 32 s (bands at 1,273 k-points) on 16 vCPUs (AMD EPYC), summing to 8.9 min.", "BoltzTraP2, band interpolation and Boltzmann transport, 3 runs (5 atoms, 5 bands): from 5 s (218 irreducible k-points) to 12 s (1,564 irreducible k-points) on 4 vCPUs (AMD EPYC), summing to 23 s.", "BoltzTraP2, band interpolation and Boltzmann transport, 2 runs (5 atoms, 5 bands): 50 s (4,478 irreducible k-points) and 7.4 min (12,726 irreducible k-points) on 32 vCPUs.", "Together these used 6.8 vCPU-hours."]}}